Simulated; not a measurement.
{"formula": "Y11Pt4Al9", "space_group": "Cmmm", "property": "electric field gradients and quadrupole couplings", "method": {"name": "r²SCAN", "program": "dft", "known_error": "These runs use's own PAW data, which differ from the ground state's."}, "notes": ["The gradients are for atoms at rest. Vzz is the tensor's principal value of largest size. A coupling is the size of eQVzz/h, for the isotope's tabulated quadrupole moment Q (Stone, IAEA, INDC(NDS)-0833, 2021). A site's number counts its element's sites in the structure's order.", "Spin–orbit coupling is left out, which can move the gradients at and beside Pt. In our tests it moved some heavy elements' by next to nothing, and Bi's in Bi₂Se₃ by over half.", "We haven't compared a gradient at Pt with measurement, so the known error doesn't cover it."], "caution": "Some of these results are doubtful; see the notes after them.", "values": {"sites": {"Y1": {"Vzz_1e21_V_per_m2": 4.62, "asymmetry": 0.78}, "Y2": {"Vzz_1e21_V_per_m2": 7.48, "asymmetry": 0.1}, "Y3": {"Vzz_1e21_V_per_m2": 2.85, "asymmetry": 0.04}, "Y4": {"Vzz_1e21_V_per_m2": 7.38, "asymmetry": 0.04}, "Y5": {"Vzz_1e21_V_per_m2": 5.7, "asymmetry": 0.27}, "Pt": {"Vzz_1e21_V_per_m2": 40.8, "asymmetry": 0.55, "Vzz_axis": "along c"}, "Al1": {"Vzz_1e21_V_per_m2": 1.04, "asymmetry": 0.19, "isotope": "27Al", "quadrupole_coupling_size_MHz": 3.7, "highest_NQR_line_MHz": 1.1}, "Al2": {"Vzz_1e21_V_per_m2": 1.73, "asymmetry": 0.25, "isotope": "27Al", "quadrupole_coupling_size_MHz": 6.13, "highest_NQR_line_MHz": 1.82}, "Al3": {"Vzz_1e21_V_per_m2": 1.41, "asymmetry": 0.92, "isotope": "27Al", "quadrupole_coupling_size_MHz": 5.0, "highest_NQR_line_MHz": 1.34}}}, "structure": {"cell": {"a": 14.114, "b": 21.225, "c": 3.629}, "sites": [["Y", "2a", 0, 0, 0], ["Y", "4g", 0.3069, 0, 0], ["Y", "4i", 0, 0.1643, 0], ["Y", "4i", 0, 0.3728, 0], ["Y", "8p", 0.2371, 0.1732, 0], ["Pt", "8q", 0.157, 0.3971, 0.5], ["Al", "2c", 0.5, 0, 0.5], ["Al", "8q", 0.1006, 0.2676, 0.5], ["Al", "8q", 0.1474, 0.0689, 0.5]], "relaxed_in": "r²SCAN", "starting_structure": "a guess, made by putting other elements into a known structure and scaling its cell"}, "ground_state": {"method": "r²SCAN", "program": "dft", "energy_above_hull_meV_per_atom": 37, "magnetic_order": "none"}, "notes_on_the_results": {"notes": ["By Löwdin's projections in the DFT code, Pt's d orbitals hold 8.98 electrons, and dxy + dx²−y² − (dxz + dyz)/2 − dz² is 0.00, with z along the axis of Vzz. These counts move charge from anions to cations, so they compare only between sites with like neighbours, and to about 0.03 electron. A positive imbalance makes Vzz more positive, but uneven p orbitals, which aren't counted, often outweigh it.", "The gradient at Pt is what is left of large parts that cancel.", "At Y1, Y2, Y3, Y4, Y5, Al1, Al2 and Al3, a coarser mesh of k-points may change the gradient by up to a quarter, or by 0.04 × 10²¹ V/m² where it is small.", "Where the asymmetry is near 1, Vzz's sign and axis say little."]}, "run_times": {"this_property": ["r²SCAN single point with electric field gradients (24 atoms, 330 k-points): 4.2 min on 4 vCPUs (Intel Xeon).", "r²SCAN single point with electric field gradients on a coarser k-mesh as a check (24 atoms, 168 k-points): 95 s on 4 vCPUs (Intel Xeon).", "r²SCAN single point (24 atoms, 168 k-points): 27 s on 16 vCPUs (Intel Xeon).", "Together these used 30 vCPU-minutes."]}}